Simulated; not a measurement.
{"material": "amorphous Sn₀.₈Hf₀.₂O₁.₂₂N₀.₅₂ on GaN", "family": "amorphous insulators on GaN and silicon carbide", "design": {"channel": "GaN", "host": "Sn", "guest": "Hf", "share": 0.2, "nitrogen": 0.3}, "what": "one periodic stack of amorphous Sn₀.₈Hf₀.₂O₁.₂₂N₀.₅₂ and GaN(0001), with two interfaces", "formula": "Ga120Hf9Sn36H18N146O60", "method": "Quenched from the melt with the learned potential PET-MAD, and partly relaxed in r²SCAN with the channel's inner planes held. The barriers use this stack's line-up, HSE06 edges for the channel, and dielectric-dependent PBE0 edges for the vibrating glass. The channel is two mirrored halves, whose backs are capped with hydrogen and face each other across a gap.", "check_against_measurements": {"summary": "Barriers for holes were compared with 18 photoemission values from three groups, mostly of simple oxides on GaN. A change of insulator within one group's values was 0.63 eV off, against 1.03 eV for predicting no change, but among the metal oxides alone it was hardly better than predicting no change. Barriers for electrons failed the same check (1.6 eV off, no better than no change), and oxynitrides, the interface's own dipole and the other properties are unchecked.", "properties": {"barrier for holes": {"bar": "missed, with an error in a change of 0.63 eV, where 0.5 was allowed and predicting no change gives 1.03", "least_change_taken_as_resolved": "0.65 eV"}}, "failed": {"barrier for electrons": "an error in a change of 1.63 eV, against a bar of 0.50 and 1.60 for predicting no change"}}, "caveats": ["By our own rule, a cell is partly crystallised if its cations' strongest Bragg peak is over half a perfect crystal's. Glassy ones have 0.15 to 0.4 of it, and some lie between.", "The hybrid's gaps of these glasses can miss those of real films by about 2 eV either way. Silica's is 9.9 eV against a measured 8.9 (Afanas'ev and Stesmans, 2000), and MgO's barriers on GaN are 2.3 eV for holes and 0.1 for electrons, against a measured 1.2 and 2.8 (Supardan and colleagues, 2019)."], "caution": "Some of these results are doubtful; see the notes after them.", "quench_ps": 13.8, "partly_crystallised": false, "strongest_bragg_peak_of_the_cations": 0.298, "barriers_ev": {"electrons": -0.445, "holes": -0.273}, "r2scan_gap_at_one_k_point_ev": 1.292, "largest_force_left_ev_angstrom": 0.094, "structure_from_learned_potential": {"lattice_angstrom": [[9.567, 5.524, 0.0], [-9.567, 5.524, 0.0], [0.0, 0.0, 48.808]], "sites_fractional": [["Ga", 0.0063, 0.5034, 0.5765], ["Ga", 0.164, 0.8377, 0.576], ["Ga", 0.0033, 0.0055, 0.5709], ["Ga", 0.175, 0.3391, 0.5768], ["Ga", 0.337, 0.6705, 0.5745], ["Ga", 0.3379, 0.1718, 0.5753], ["Ga", 0.5081, 0.5044, 0.578], ["Ga", 0.6715, 0.8386, 0.5738], ["Ga", 0.4985, 0.0068, 0.5746], ["Ga", 0.6775, 0.341, 0.5774], ["Ga", 0.8338, 0.6648, 0.5725], ["Ga", 0.8368, 0.1714, 0.5755], ["N", 0.1698, 0.6712, 0.5628], ["N", 0.3302, 0.0028, 0.5615], ["N", 0.1735, 0.1739, 0.5614], ["N", 0.3411, 0.5047, 0.5628], ["N", 0.5014, 0.8386, 0.5618], ["N", 0.5085, 0.3389, 0.5628], ["N", 0.6672, 0.6684, 0.5616], ["N", 0.8351, 0.0065, 0.5606], ["N", 0.6705, 0.1716, 0.5623], ["N", 0.841, 0.5014, 0.5616], ["N", 0.9974, 0.8347, 0.56], ["N", 0.0068, 0.3375, 0.5624], ["Ga", 0.1666, 0.6671, 0.5224], ["Ga", 0.3324, 0.0003, 0.5219], ["Ga", 0.1688, 0.1688, 0.5216], ["Ga", 0.3349, 0.5003, 0.5225], ["Ga", 0.4998, 0.8341, 0.5219], ["Ga", 0.5018, 0.3347, 0.5227], ["Ga", 0.6657, 0.6661, 0.5218], ["Ga", 0.8329, 0.0012, 0.5211], ["Ga", 0.6674, 0.1678, 0.5223], ["Ga", 0.8342, 0.499, 0.5218], ["Ga", 0.9998, 0.833, 0.5209], ["Ga", 0.0012, 0.3339, 0.5224], ["N", 0.0, 0.5, 0.5085], ["N", 0.1667, 0.8333, 0.5085], ["N", 0.0, 0.0, 0.5085], ["N", 0.1667, 0.3333, 0.5085], ["N", 0.3333, 0.6667, 0.5085], ["N", 0.3333, 0.1667, 0.5085], ["N", 0.5, 0.5, 0.5085], ["N", 0.6667, 0.8333, 0.5085], ["N", 0.5, 0.0, 0.5085], ["N", 0.6667, 0.3333, 0.5085], ["N", 0.8333, 0.6667, 0.5085], ["N", 0.8333, 0.1667, 0.5085], ["Ga", 0.0, 0.5, 0.4684], ["Ga", 0.1667, 0.8333, 0.4684], ["Ga", 0.0, 0.0, 0.4684], ["Ga", 0.1667, 0.3333, 0.4684], ["Ga", 0.3333, 0.6667, 0.4684], ["Ga", 0.3333, 0.1667, 0.4684], ["Ga", 0.5, 0.5, 0.4684], ["Ga", 0.6667, 0.8333, 0.4684], ["Ga", 0.5, 0.0, 0.4684], ["Ga", 0.6667, 0.3333, 0.4684], ["Ga", 0.8333, 0.6667, 0.4684], ["Ga", 0.8333, 0.1667, 0.4684], ["N", 0.1667, 0.6667, 0.4553], ["N", 0.3333, 1.0, 0.4553], ["N", 0.1667, 0.1667, 0.4553], ["N", 0.3333, 0.5, 0.4553], ["N", 0.5, 0.8333, 0.4553], ["N", 0.5, 0.3333, 0.4553], ["N", 0.6667, 0.6667, 0.4553], ["N", 0.8333, 1.0, 0.4553], ["N", 0.6667, 0.1667, 0.4553], ["N", 0.8333, 0.5, 0.4553], ["N", 0.0, 0.8333, 0.4553], ["N", 1.0, 0.3333, 0.4553], ["Ga", 0.1667, 0.6667, 0.4152], ["Ga", 0.3333, 1.0, 0.4152], ["Ga", 0.1667, 0.1667, 0.4152], ["Ga", 0.3333, 0.5, 0.4152], ["Ga", 0.5, 0.8333, 0.4152], ["Ga", 0.5, 0.3333, 0.4152], ["Ga", 0.6667, 0.6667, 0.4152], ["Ga", 0.8333, 1.0, 0.4152], ["Ga", 0.6667, 0.1667, 0.4152], ["Ga", 0.8333, 0.5, 0.4152], ["Ga", 0.0, 0.8333, 0.4152], ["Ga", 1.0, 0.3333, 0.4152], ["N", 0.0, 0.5, 0.4021], ["N", 0.1667, 0.8333, 0.4021], ["N", 0.0, 0.0, 0.4021], ["N", 0.1667, 0.3333, 0.4021], ["N", 0.3333, 0.6667, 0.4021], ["N", 0.3333, 0.1667, 0.4021], ["N", 0.5, 0.5, 0.4021], ["N", 0.6667, 0.8333, 0.4021], ["N", 0.5, 0.0, 0.4021], ["N", 0.6667, 0.3333, 0.4021], ["N", 0.8333, 0.6667, 0.4021], ["N", 0.8333, 0.1667, 0.4021], ["Ga", 0.0, 0.5, 0.362], ["Ga", 0.1667, 0.8333, 0.362], ["Ga", 0.0, 0.0, 0.362], ["Ga", 0.1667, 0.3333, 0.362], ["Ga", 0.3333, 0.6667, 0.362], ["Ga", 0.3333, 0.1667, 0.362], ["Ga", 0.5, 0.5, 0.362], ["Ga", 0.6667, 0.8333, 0.362], ["Ga", 0.5, 0.0, 0.362], ["Ga", 0.6667, 0.3333, 0.362], ["Ga", 0.8333, 0.6667, 0.362], ["Ga", 0.8333, 0.1667, 0.362], ["N", 0.1667, 0.6667, 0.3489], ["N", 0.3333, 1.0, 0.3489], ["N", 0.1667, 0.1667, 0.3489], ["N", 0.3333, 0.5, 0.3489], ["N", 0.5, 0.8333, 0.3489], ["N", 0.5, 0.3333, 0.3489], ["N", 0.6667, 0.6667, 0.3489], ["N", 0.8333, 1.0, 0.3489], ["N", 0.6667, 0.1667, 0.3489], ["N", 0.8333, 0.5, 0.3489], ["N", 0.0, 0.8333, 0.3489], ["N", 1.0, 0.3333, 0.3489], ["H", 0.3333, 1.0, 0.328], ["H", 0.1667, 0.1667, 0.328], ["H", 0.3333, 0.5, 0.328], ["H", 0.5, 0.8333, 0.328], ["H", 0.6667, 0.6667, 0.328], ["H", 0.6667, 0.1667, 0.328], ["H", 0.8333, 0.5, 0.328], ["H", 0.0, 0.8333, 0.328], ["H", 1.0, 0.3333, 0.328], ["Ga", 0.0034, 0.5009, 0.9975], ["Ga", 0.1694, 0.8323, 0.999], ["Ga", 0.0032, 0.0032, 0.0015], ["Ga", 0.172, 0.3391, 0.9994], ["Ga", 0.3379, 0.6675, 0.9996], ["Ga", 0.3341, 0.1672, 0.0005], ["Ga", 0.503, 0.4997, 0.0004], ["Ga", 0.668, 0.8332, 0.0019], ["Ga", 0.4993, 0.9984, 0.0004], ["Ga", 0.6657, 0.3295, 0.9993], ["Ga", 0.83, 0.6627, 0.9993], ["Ga", 0.8358, 0.1658, 0.0003], ["N", 0.1692, 0.6658, 0.0126], ["N", 0.3316, 0.9995, 0.0133], ["N", 0.1692, 0.1709, 0.0131], ["N", 0.3376, 0.5022, 0.0132], ["N", 0.5001, 0.8339, 0.0137], ["N", 0.5013, 0.3325, 0.0133], ["N", 0.6672, 0.6639, 0.0141], ["N", 0.8367, 0.001, 0.0144], ["N", 0.6664, 0.1651, 0.0129], ["N", 0.8338, 0.4969, 0.012], ["N", 0.0009, 0.8316, 0.0121], ["N", 0.0045, 0.3366, 0.0126], ["Ga", 0.1667, 0.6662, 0.0525], ["Ga", 0.3327, 0.9996, 0.0531], ["Ga", 0.1673, 0.1678, 0.0532], ["Ga", 0.334, 0.5005, 0.0531], ["Ga", 0.4996, 0.8333, 0.0533], ["Ga", 0.5006, 0.3334, 0.0531], ["Ga", 0.667, 0.666, 0.0534], ["Ga", 0.8339, 0.0005, 0.0536], ["Ga", 0.6666, 0.1666, 0.0529], ["Ga", 0.8337, 0.4995, 0.0523], ["Ga", 0.0002, 0.8326, 0.0526], ["Ga", 0.001, 0.3345, 0.0525], ["N", 0.0, 0.5, 0.0663], ["N", 0.1667, 0.8333, 0.0663], ["N", 0.0, 0.0, 0.0663], ["N", 0.1667, 0.3333, 0.0663], ["N", 0.3333, 0.6667, 0.0663], ["N", 0.3333, 0.1667, 0.0663], ["N", 0.5, 0.5, 0.0663], ["N", 0.6667, 0.8333, 0.0663], ["N", 0.5, 0.0, 0.0663], ["N", 0.6667, 0.3333, 0.0663], ["N", 0.8333, 0.6667, 0.0663], ["N", 0.8333, 0.1667, 0.0663], ["Ga", 0.0, 0.5, 0.1064], ["Ga", 0.1667, 0.8333, 0.1064], ["Ga", 0.0, 0.0, 0.1064], ["Ga", 0.1667, 0.3333, 0.1064], ["Ga", 0.3333, 0.6667, 0.1064], ["Ga", 0.3333, 0.1667, 0.1064], ["Ga", 0.5, 0.5, 0.1064], ["Ga", 0.6667, 0.8333, 0.1064], ["Ga", 0.5, 0.0, 0.1064], ["Ga", 0.6667, 0.3333, 0.1064], ["Ga", 0.8333, 0.6667, 0.1064], ["Ga", 0.8333, 0.1667, 0.1064], ["N", 0.1667, 0.6667, 0.1195], ["N", 0.3333, 1.0, 0.1195], ["N", 0.1667, 0.1667, 0.1195], ["N", 0.3333, 0.5, 0.1195], ["N", 0.5, 0.8333, 0.1195], ["N", 0.5, 0.3333, 0.1195], ["N", 0.6667, 0.6667, 0.1195], ["N", 0.8333, 1.0, 0.1195], ["N", 0.6667, 0.1667, 0.1195], ["N", 0.8333, 0.5, 0.1195], ["N", 0.0, 0.8333, 0.1195], ["N", 1.0, 0.3333, 0.1195], ["Ga", 0.1667, 0.6667, 0.1596], ["Ga", 0.3333, 1.0, 0.1596], ["Ga", 0.1667, 0.1667, 0.1596], ["Ga", 0.3333, 0.5, 0.1596], ["Ga", 0.5, 0.8333, 0.1596], ["Ga", 0.5, 0.3333, 0.1596], ["Ga", 0.6667, 0.6667, 0.1596], ["Ga", 0.8333, 1.0, 0.1596], ["Ga", 0.6667, 0.1667, 0.1596], ["Ga", 0.8333, 0.5, 0.1596], ["Ga", 0.0, 0.8333, 0.1596], ["Ga", 1.0, 0.3333, 0.1596], ["N", 0.0, 0.5, 0.1727], ["N", 0.1667, 0.8333, 0.1727], ["N", 0.0, 0.0, 0.1727], ["N", 0.1667, 0.3333, 0.1727], ["N", 0.3333, 0.6667, 0.1727], ["N", 0.3333, 0.1667, 0.1727], ["N", 0.5, 0.5, 0.1727], ["N", 0.6667, 0.8333, 0.1727], ["N", 0.5, 0.0, 0.1727], ["N", 0.6667, 0.3333, 0.1727], ["N", 0.8333, 0.6667, 0.1727], ["N", 0.8333, 0.1667, 0.1727], ["Ga", 0.0, 0.5, 0.2128], ["Ga", 0.1667, 0.8333, 0.2128], ["Ga", 0.0, 0.0, 0.2128], ["Ga", 0.1667, 0.3333, 0.2128], ["Ga", 0.3333, 0.6667, 0.2128], ["Ga", 0.3333, 0.1667, 0.2128], ["Ga", 0.5, 0.5, 0.2128], ["Ga", 0.6667, 0.8333, 0.2128], ["Ga", 0.5, 0.0, 0.2128], ["Ga", 0.6667, 0.3333, 0.2128], ["Ga", 0.8333, 0.6667, 0.2128], ["Ga", 0.8333, 0.1667, 0.2128], ["N", 0.1667, 0.6667, 0.226], ["N", 0.3333, 1.0, 0.226], ["N", 0.1667, 0.1667, 0.226], ["N", 0.3333, 0.5, 0.226], ["N", 0.5, 0.8333, 0.226], ["N", 0.5, 0.3333, 0.226], ["N", 0.6667, 0.6667, 0.226], ["N", 0.8333, 1.0, 0.226], ["N", 0.6667, 0.1667, 0.226], ["N", 0.8333, 0.5, 0.226], ["N", 0.0, 0.8333, 0.226], ["N", 1.0, 0.3333, 0.226], ["H", 0.3333, 1.0, 0.2469], ["H", 0.1667, 0.1667, 0.2469], ["H", 0.3333, 0.5, 0.2469], ["H", 0.5, 0.8333, 0.2469], ["H", 0.6667, 0.6667, 0.2469], ["H", 0.6667, 0.1667, 0.2469], ["H", 0.8333, 0.5, 0.2469], ["H", 0.0, 0.8333, 0.2469], ["H", 1.0, 0.3333, 0.2469], ["O", 0.6675, 0.246, 0.7159], ["Hf", 0.3863, 0.5346, 0.9347], ["Sn", 0.7266, 0.851, 0.6801], ["O", 0.3583, 0.1908, 0.6134], ["O", 0.8931, 0.2561, 0.8144], ["O", 0.0138, 0.2016, 0.92], ["O", 0.7444, 0.7208, 0.6536], ["Sn", 0.8359, 0.851, 0.9454], ["O", 0.8712, 0.521, 0.6612], ["N", 0.7276, 0.4857, 0.7539], ["O", 0.4251, 0.0986, 0.6967], ["O", 0.5154, 0.3016, 0.9126], ["O", 0.6725, 0.2382, 0.8567], ["N", 0.0553, 0.1439, 0.7727], ["N", 0.4554, 0.3702, 0.8545], ["N", 0.5958, 0.2855, 0.7948], ["Sn", 0.7906, 0.6576, 0.7259], ["Sn", 0.4698, 0.1411, 0.9381], ["O", 0.1932, 0.0287, 0.7538], ["Hf", 0.9489, 0.8296, 0.6282], ["O", 0.5212, 0.4952, 0.6165], ["Sn", 0.2129, 0.6295, 0.8754], ["Sn", 0.6759, 0.8825, 0.7449], ["O", 0.8601, 0.1895, 0.6139], ["O", 0.157, 0.7444, 0.9095], ["N", 0.7109, 0.071, 0.7672], ["O", 0.3432, 0.6749, 0.6141], ["Hf", 0.1884, 0.5192, 0.6387], ["O", 0.7347, 0.0062, 0.7088], ["Sn", 0.1676, 0.1794, 0.9397], ["O", 0.3555, 0.3823, 0.7807], ["O", 0.6711, 0.8478, 0.611], ["N", 0.9807, 0.7422, 0.7937], ["O", 0.8941, 0.9196, 0.8112], ["Sn", 0.2344, 0.2593, 0.7494], ["Sn", 0.0502, 0.6784, 0.6872], ["O", 0.6709, 0.5283, 0.6949], ["O", 0.9111, 0.9939, 0.6604], ["Sn", 0.9918, 0.6656, 0.9383], ["O", 0.2882, 0.5545, 0.8464], ["O", 0.0329, 0.8203, 0.6629], ["N", 0.4749, 0.0006, 0.6131], ["Sn", 0.9485, 0.5618, 0.7647], ["N", 0.7592, 0.8985, 0.9122], ["O", 0.6681, 0.1733, 0.6604], ["N", 0.8206, 0.6598, 0.9599], ["Sn", 0.7297, 0.1215, 0.8349], ["N", 0.8413, 0.0712, 0.8601], ["N", 0.1641, 0.0697, 0.8629], ["Sn", 0.5863, 0.0496, 0.6942], ["N", 0.1999, 0.6346, 0.6755], ["O", 0.4662, 0.9873, 0.9631], ["O", 0.8223, 0.5266, 0.9123], ["N", 0.509, 0.3266, 0.6594], ["Sn", 0.5205, 0.1796, 0.6331], ["O", 0.1731, 0.1669, 0.6583], ["Hf", 0.6923, 0.5251, 0.6443], ["O", 0.6739, 0.8317, 0.9655], ["O", 0.6342, 0.3137, 0.9608], ["Sn", 0.8523, 0.3448, 0.6404], ["O", 0.5491, 0.9704, 0.8239], ["Sn", 0.8229, 0.0923, 0.9004], ["Sn", 0.8356, 0.4109, 0.8799], ["Sn", 0.1497, 0.7343, 0.8133], ["O", 0.2034, 0.356, 0.9611], ["O", 0.4773, 0.0643, 0.7556], ["O", 0.3581, 0.6688, 0.9613], ["Sn", 0.1514, 0.3482, 0.6926], ["O", 0.5786, 0.7257, 0.712], ["O", 0.5028, 0.4927, 0.9619], ["Sn", 0.4955, 0.9376, 0.7849], ["O", 0.2943, 0.3547, 0.9125], ["O", 0.1086, 0.8294, 0.6109], ["N", 0.696, 0.3519, 0.6167], ["N", 0.3239, 0.4822, 0.668], ["Sn", 0.3147, 0.978, 0.7306], ["O", 0.036, 0.4652, 0.888], ["Sn", 0.9175, 0.2062, 0.7771], ["O", 0.3426, 0.6605, 0.9089], ["Sn", 0.6519, 0.479, 0.9368], ["O", 0.5052, 0.7824, 0.7676], ["O", 0.5885, 0.5967, 0.9139], ["N", 0.8021, 0.5173, 0.848], ["Sn", 0.3317, 0.2404, 0.8837], ["O", 0.0139, 0.0119, 0.9627], ["O", 0.0222, 0.4924, 0.615], ["Hf", 0.0109, 0.1668, 0.6344], ["O", 0.9919, 0.0094, 0.6087], ["Hf", 0.1053, 0.8787, 0.8838], ["O", 0.8788, 0.849, 0.7033], ["O", 0.8885, 0.3521, 0.7582], ["Hf", 0.6706, 0.2481, 0.7579], ["N", 0.9741, 0.6479, 0.7262], ["O", 0.2942, 0.8677, 0.7889], ["O", 0.1625, 0.8956, 0.7037], ["Sn", 0.4578, 0.544, 0.8386], ["O", 0.3254, 0.1655, 0.9623], ["N", 0.6167, 0.5618, 0.8122], ["Sn", 0.7208, 0.7464, 0.8856], ["O", 0.5878, 0.7197, 0.8576], ["N", 0.9039, 0.8111, 0.8624], ["Hf", 0.0692, 0.9967, 0.6868], ["Sn", 0.5519, 0.4359, 0.7765], ["O", 0.0843, 0.5606, 0.7914], ["O", 0.4171, 0.8703, 0.7157], ["Sn", 0.615, 0.363, 0.8331], ["Sn", 0.9399, 0.3278, 0.9388], ["O", 0.4203, 0.9813, 0.9127], ["Sn", 0.9795, 0.0193, 0.846], ["O", 0.4361, 0.3056, 0.7356], ["N", 0.7843, 0.2496, 0.9095], ["N", 0.7991, 0.8007, 0.756], ["Sn", 0.5157, 0.8571, 0.6272], ["O", 0.9746, 0.8238, 0.9176], ["O", 0.1339, 0.1689, 0.7109], ["N", 0.1888, 0.3456, 0.616], ["O", 0.2105, 0.4173, 0.7301], ["N", 0.1656, 0.7645, 0.8549], ["Sn", 0.5405, 0.3195, 0.7008], ["Sn", 0.3494, 0.3423, 0.6389], ["Sn", 0.3939, 0.6937, 0.6929], ["O", 0.8173, 0.6479, 0.6104], ["N", 0.546, 0.8597, 0.668], ["O", 0.2357, 0.0809, 0.9127], ["O", 0.1741, 0.8102, 0.9609], ["N", 0.0124, 0.3248, 0.661], ["Sn", 0.9935, 0.929, 0.7734], ["Hf", 0.3305, 0.8121, 0.936], ["O", 0.8443, 0.168, 0.9637], ["Sn", 0.8278, 0.6927, 0.8248], ["N", 0.0123, 0.51, 0.9583]]}, "structure_after_r2scan": {"lattice_angstrom": [[9.567, 5.524, 0.0], [-9.567, 5.524, 0.0], [0.0, 0.0, 48.808]], "sites_fractional": [["Ga", 0.002, 0.4997, 0.5762], ["Ga", 0.1604, 0.8344, 0.5758], ["Ga", 0.9998, 0.0023, 0.571], ["Ga", 0.1705, 0.3358, 0.5766], ["Ga", 0.3331, 0.6668, 0.5742], ["Ga", 0.3338, 0.1686, 0.575], ["Ga", 0.5043, 0.5009, 0.5777], ["Ga", 0.6679, 0.8357, 0.5737], ["Ga", 0.4944, 0.0027, 0.5744], ["Ga", 0.6731, 0.3371, 0.5773], ["Ga", 0.8298, 0.6612, 0.5726], ["Ga", 0.833, 0.1682, 0.5752], ["N", 0.1662, 0.6679, 0.5628], ["N", 0.3269, 1.0, 0.5614], ["N", 0.1696, 0.1707, 0.5615], ["N", 0.3377, 0.5015, 0.5629], ["N", 0.4978, 0.8351, 0.5618], ["N", 0.505, 0.3359, 0.5628], ["N", 0.6639, 0.6657, 0.5617], ["N", 0.832, 0.0036, 0.5607], ["N", 0.6666, 0.1683, 0.5623], ["N", 0.8373, 0.4982, 0.5617], ["N", 0.9936, 0.8316, 0.5601], ["N", 0.0029, 0.3344, 0.5623], ["Ga", 0.1661, 0.6668, 0.5223], ["Ga", 0.332, 0.0, 0.5218], ["Ga", 0.1682, 0.1684, 0.5216], ["Ga", 0.3344, 0.4998, 0.5224], ["Ga", 0.4995, 0.8338, 0.5217], ["Ga", 0.5015, 0.3343, 0.5226], ["Ga", 0.6654, 0.6659, 0.5218], ["Ga", 0.8327, 0.0009, 0.5211], ["Ga", 0.667, 0.1675, 0.5222], ["Ga", 0.8338, 0.4987, 0.5218], ["Ga", 0.9994, 0.8328, 0.5209], ["Ga", 0.0008, 0.3336, 0.5223], ["N", 0.0, 0.5, 0.5085], ["N", 0.1667, 0.8333, 0.5085], ["N", 0.0, 0.0, 0.5085], ["N", 0.1667, 0.3333, 0.5085], ["N", 0.3333, 0.6667, 0.5085], ["N", 0.3333, 0.1667, 0.5085], ["N", 0.5, 0.5, 0.5085], ["N", 0.6667, 0.8333, 0.5085], ["N", 0.5, 0.0, 0.5085], ["N", 0.6667, 0.3333, 0.5085], ["N", 0.8333, 0.6667, 0.5085], ["N", 0.8333, 0.1667, 0.5085], ["Ga", 0.0, 0.5, 0.4684], ["Ga", 0.1667, 0.8333, 0.4684], ["Ga", 0.0, 0.0, 0.4684], ["Ga", 0.1667, 0.3333, 0.4684], ["Ga", 0.3333, 0.6667, 0.4684], ["Ga", 0.3333, 0.1667, 0.4684], ["Ga", 0.5, 0.5, 0.4684], ["Ga", 0.6667, 0.8333, 0.4684], ["Ga", 0.5, 0.0, 0.4684], ["Ga", 0.6667, 0.3333, 0.4684], ["Ga", 0.8333, 0.6667, 0.4684], ["Ga", 0.8333, 0.1667, 0.4684], ["N", 0.1667, 0.6667, 0.4553], ["N", 0.3333, 1.0, 0.4553], ["N", 0.1667, 0.1667, 0.4553], ["N", 0.3333, 0.5, 0.4553], ["N", 0.5, 0.8333, 0.4553], ["N", 0.5, 0.3333, 0.4553], ["N", 0.6667, 0.6667, 0.4553], ["N", 0.8333, 1.0, 0.4553], ["N", 0.6667, 0.1667, 0.4553], ["N", 0.8333, 0.5, 0.4553], ["N", 0.0, 0.8333, 0.4553], ["N", 1.0, 0.3333, 0.4553], ["Ga", 0.1667, 0.6667, 0.4152], ["Ga", 0.3333, 1.0, 0.4152], ["Ga", 0.1667, 0.1667, 0.4152], ["Ga", 0.3333, 0.5, 0.4152], ["Ga", 0.5, 0.8333, 0.4152], ["Ga", 0.5, 0.3333, 0.4152], ["Ga", 0.6667, 0.6667, 0.4152], ["Ga", 0.8333, 1.0, 0.4152], ["Ga", 0.6667, 0.1667, 0.4152], ["Ga", 0.8333, 0.5, 0.4152], ["Ga", 0.0, 0.8333, 0.4152], ["Ga", 1.0, 0.3333, 0.4152], ["N", 0.0, 0.5, 0.4021], ["N", 0.1667, 0.8333, 0.4021], ["N", 0.0, 0.0, 0.4021], ["N", 0.1667, 0.3333, 0.4021], ["N", 0.3333, 0.6667, 0.4021], ["N", 0.3333, 0.1667, 0.4021], ["N", 0.5, 0.5, 0.4021], ["N", 0.6667, 0.8333, 0.4021], ["N", 0.5, 0.0, 0.4021], ["N", 0.6667, 0.3333, 0.4021], ["N", 0.8333, 0.6667, 0.4021], ["N", 0.8333, 0.1667, 0.4021], ["Ga", 0.0, 0.5, 0.362], ["Ga", 0.1667, 0.8333, 0.362], ["Ga", 0.0, 0.0, 0.362], ["Ga", 0.1667, 0.3333, 0.362], ["Ga", 0.3333, 0.6667, 0.362], ["Ga", 0.3333, 0.1667, 0.362], ["Ga", 0.5, 0.5, 0.362], ["Ga", 0.6667, 0.8333, 0.362], ["Ga", 0.5, 0.0, 0.362], ["Ga", 0.6667, 0.3333, 0.362], ["Ga", 0.8333, 0.6667, 0.362], ["Ga", 0.8333, 0.1667, 0.362], ["N", 0.1667, 0.6667, 0.3489], ["N", 0.3333, 1.0, 0.3489], ["N", 0.1667, 0.1667, 0.3489], ["N", 0.3333, 0.5, 0.3489], ["N", 0.5, 0.8333, 0.3489], ["N", 0.5, 0.3333, 0.3489], ["N", 0.6667, 0.6667, 0.3489], ["N", 0.8333, 1.0, 0.3489], ["N", 0.6667, 0.1667, 0.3489], ["N", 0.8333, 0.5, 0.3489], ["N", 0.0, 0.8333, 0.3489], ["N", 1.0, 0.3333, 0.3489], ["H", 0.3333, 1.0, 0.328], ["H", 0.1667, 0.1667, 0.328], ["H", 0.3333, 0.5, 0.328], ["H", 0.5, 0.8333, 0.328], ["H", 0.6667, 0.6667, 0.328], ["H", 0.6667, 0.1667, 0.328], ["H", 0.8333, 0.5, 0.328], ["H", 0.0, 0.8333, 0.328], ["H", 1.0, 0.3333, 0.328], ["Ga", 0.0023, 0.4994, 0.9973], ["Ga", 0.1676, 0.831, 0.999], ["Ga", 0.0012, 0.0016, 0.0015], ["Ga", 0.1701, 0.3375, 0.9995], ["Ga", 0.3367, 0.6666, 0.9997], ["Ga", 0.3326, 0.1659, 0.0004], ["Ga", 0.5011, 0.4985, 0.0004], ["Ga", 0.6667, 0.8321, 0.0022], ["Ga", 0.4976, 0.9969, 0.0005], ["Ga", 0.664, 0.3282, 0.9994], ["Ga", 0.8279, 0.6607, 0.9994], ["Ga", 0.8338, 0.1646, 0.0004], ["N", 0.168, 0.6649, 0.0124], ["N", 0.33, 0.9985, 0.0132], ["N", 0.1678, 0.1694, 0.0129], ["N", 0.336, 0.501, 0.013], ["N", 0.499, 0.8328, 0.0137], ["N", 0.4997, 0.3313, 0.0132], ["N", 0.6656, 0.6624, 0.0142], ["N", 0.8355, 0.0003, 0.0143], ["N", 0.6648, 0.1639, 0.0129], ["N", 0.8328, 0.4956, 0.0119], ["N", 0.9991, 0.8302, 0.012], ["N", 0.003, 0.3353, 0.0125], ["Ga", 0.1666, 0.666, 0.0526], ["Ga", 0.3325, 0.9995, 0.0531], ["Ga", 0.1671, 0.1676, 0.0532], ["Ga", 0.3338, 0.5004, 0.0531], ["Ga", 0.4994, 0.8332, 0.0534], ["Ga", 0.5003, 0.3333, 0.0531], ["Ga", 0.6667, 0.6658, 0.0535], ["Ga", 0.8338, 0.0005, 0.0537], ["Ga", 0.6663, 0.1665, 0.053], ["Ga", 0.8336, 0.4993, 0.0524], ["Ga", 0.9999, 0.8324, 0.0527], ["Ga", 0.0008, 0.3344, 0.0526], ["N", 0.0, 0.5, 0.0663], ["N", 0.1667, 0.8333, 0.0663], ["N", 0.0, 0.0, 0.0663], ["N", 0.1667, 0.3333, 0.0663], ["N", 0.3333, 0.6667, 0.0663], ["N", 0.3333, 0.1667, 0.0663], ["N", 0.5, 0.5, 0.0663], ["N", 0.6667, 0.8333, 0.0663], ["N", 0.5, 0.0, 0.0663], ["N", 0.6667, 0.3333, 0.0663], ["N", 0.8333, 0.6667, 0.0663], ["N", 0.8333, 0.1667, 0.0663], ["Ga", 0.0, 0.5, 0.1064], ["Ga", 0.1667, 0.8333, 0.1064], ["Ga", 0.0, 0.0, 0.1064], ["Ga", 0.1667, 0.3333, 0.1064], ["Ga", 0.3333, 0.6667, 0.1064], ["Ga", 0.3333, 0.1667, 0.1064], ["Ga", 0.5, 0.5, 0.1064], ["Ga", 0.6667, 0.8333, 0.1064], ["Ga", 0.5, 0.0, 0.1064], ["Ga", 0.6667, 0.3333, 0.1064], ["Ga", 0.8333, 0.6667, 0.1064], ["Ga", 0.8333, 0.1667, 0.1064], ["N", 0.1667, 0.6667, 0.1195], ["N", 0.3333, 1.0, 0.1195], ["N", 0.1667, 0.1667, 0.1195], ["N", 0.3333, 0.5, 0.1195], ["N", 0.5, 0.8333, 0.1195], ["N", 0.5, 0.3333, 0.1195], ["N", 0.6667, 0.6667, 0.1195], ["N", 0.8333, 1.0, 0.1195], ["N", 0.6667, 0.1667, 0.1195], ["N", 0.8333, 0.5, 0.1195], ["N", 0.0, 0.8333, 0.1195], ["N", 1.0, 0.3333, 0.1195], ["Ga", 0.1667, 0.6667, 0.1596], ["Ga", 0.3333, 1.0, 0.1596], ["Ga", 0.1667, 0.1667, 0.1596], ["Ga", 0.3333, 0.5, 0.1596], ["Ga", 0.5, 0.8333, 0.1596], ["Ga", 0.5, 0.3333, 0.1596], ["Ga", 0.6667, 0.6667, 0.1596], ["Ga", 0.8333, 1.0, 0.1596], ["Ga", 0.6667, 0.1667, 0.1596], ["Ga", 0.8333, 0.5, 0.1596], ["Ga", 0.0, 0.8333, 0.1596], ["Ga", 1.0, 0.3333, 0.1596], ["N", 0.0, 0.5, 0.1727], ["N", 0.1667, 0.8333, 0.1727], ["N", 0.0, 0.0, 0.1727], ["N", 0.1667, 0.3333, 0.1727], ["N", 0.3333, 0.6667, 0.1727], ["N", 0.3333, 0.1667, 0.1727], ["N", 0.5, 0.5, 0.1727], ["N", 0.6667, 0.8333, 0.1727], ["N", 0.5, 0.0, 0.1727], ["N", 0.6667, 0.3333, 0.1727], ["N", 0.8333, 0.6667, 0.1727], ["N", 0.8333, 0.1667, 0.1727], ["Ga", 0.0, 0.5, 0.2128], ["Ga", 0.1667, 0.8333, 0.2128], ["Ga", 0.0, 0.0, 0.2128], ["Ga", 0.1667, 0.3333, 0.2128], ["Ga", 0.3333, 0.6667, 0.2128], ["Ga", 0.3333, 0.1667, 0.2128], ["Ga", 0.5, 0.5, 0.2128], ["Ga", 0.6667, 0.8333, 0.2128], ["Ga", 0.5, 0.0, 0.2128], ["Ga", 0.6667, 0.3333, 0.2128], ["Ga", 0.8333, 0.6667, 0.2128], ["Ga", 0.8333, 0.1667, 0.2128], ["N", 0.1667, 0.6667, 0.226], ["N", 0.3333, 1.0, 0.226], ["N", 0.1667, 0.1667, 0.226], ["N", 0.3333, 0.5, 0.226], ["N", 0.5, 0.8333, 0.226], ["N", 0.5, 0.3333, 0.226], ["N", 0.6667, 0.6667, 0.226], ["N", 0.8333, 1.0, 0.226], ["N", 0.6667, 0.1667, 0.226], ["N", 0.8333, 0.5, 0.226], ["N", 0.0, 0.8333, 0.226], ["N", 1.0, 0.3333, 0.226], ["H", 0.3333, 1.0, 0.2469], ["H", 0.1667, 0.1667, 0.2469], ["H", 0.3333, 0.5, 0.2469], ["H", 0.5, 0.8333, 0.2469], ["H", 0.6667, 0.6667, 0.2469], ["H", 0.6667, 0.1667, 0.2469], ["H", 0.8333, 0.5, 0.2469], ["H", 0.0, 0.8333, 0.2469], ["H", 1.0, 0.3333, 0.2469], ["O", 0.6503, 0.2332, 0.7161], ["Hf", 0.3782, 0.5288, 0.9349], ["Sn", 0.7145, 0.8413, 0.6799], ["O", 0.3488, 0.1829, 0.6132], ["O", 0.8743, 0.235, 0.8158], ["O", 0.0069, 0.1943, 0.9198], ["O", 0.7351, 0.7128, 0.6534], ["Sn", 0.8323, 0.8457, 0.9455], ["O", 0.861, 0.5131, 0.661], ["N", 0.7103, 0.4736, 0.7539], ["O", 0.4067, 0.0834, 0.6968], ["O", 0.5101, 0.2956, 0.9125], ["O", 0.6556, 0.2237, 0.8573], ["N", 0.0409, 0.1345, 0.7724], ["N", 0.4424, 0.3583, 0.8542], ["N", 0.5782, 0.2726, 0.795], ["Sn", 0.7742, 0.6442, 0.7258], ["Sn", 0.4681, 0.1377, 0.9384], ["O", 0.178, 0.0144, 0.7548], ["Hf", 0.9428, 0.8216, 0.628], ["O", 0.5144, 0.4882, 0.6163], ["Sn", 0.2022, 0.622, 0.8757], ["Sn", 0.6616, 0.8694, 0.7446], ["O", 0.8526, 0.1824, 0.6137], ["O", 0.1508, 0.7389, 0.9091], ["N", 0.6941, 0.0563, 0.7675], ["O", 0.3361, 0.6675, 0.6139], ["Hf", 0.1783, 0.5149, 0.6383], ["O", 0.7206, 0.9951, 0.7088], ["Sn", 0.1629, 0.1745, 0.9398], ["O", 0.341, 0.372, 0.7808], ["O", 0.6646, 0.8437, 0.611], ["N", 0.9656, 0.7296, 0.7937], ["O", 0.8829, 0.9109, 0.8112], ["Sn", 0.2204, 0.2496, 0.7495], ["Sn", 0.0368, 0.6659, 0.6871], ["O", 0.6548, 0.5145, 0.6948], ["O", 0.9023, 0.9858, 0.6607], ["Sn", 0.9858, 0.6601, 0.9382], ["O", 0.2765, 0.5452, 0.8466], ["O", 0.027, 0.8136, 0.6629], ["N", 0.4674, 0.993, 0.6128], ["Sn", 0.9293, 0.5467, 0.7645], ["N", 0.7511, 0.8911, 0.9128], ["O", 0.6549, 0.1604, 0.6606], ["N", 0.8156, 0.6544, 0.9598], ["Sn", 0.708, 0.1023, 0.8359], ["N", 0.8156, 0.0465, 0.8611], ["N", 0.1493, 0.0617, 0.8632], ["Sn", 0.5697, 0.0355, 0.6943], ["N", 0.1911, 0.6313, 0.6745], ["O", 0.4633, 0.9836, 0.9632], ["O", 0.8153, 0.5204, 0.9123], ["N", 0.4975, 0.3156, 0.6593], ["Sn", 0.5107, 0.1708, 0.6328], ["O", 0.163, 0.1688, 0.6604], ["Hf", 0.6819, 0.5169, 0.6445], ["O", 0.6724, 0.8282, 0.9659], ["O", 0.6317, 0.3112, 0.9608], ["Sn", 0.842, 0.335, 0.6408], ["O", 0.5281, 0.9541, 0.824], ["Sn", 0.8133, 0.0848, 0.9012], ["Sn", 0.824, 0.4012, 0.8801], ["Sn", 0.1327, 0.7184, 0.813], ["O", 0.1976, 0.3518, 0.961], ["O", 0.4603, 0.0504, 0.7564], ["O", 0.3548, 0.6662, 0.9612], ["Sn", 0.1435, 0.3297, 0.6912], ["O", 0.5677, 0.7135, 0.7118], ["O", 0.4976, 0.4893, 0.9618], ["Sn", 0.4805, 0.9216, 0.7848], ["O", 0.2875, 0.3482, 0.9124], ["O", 0.1021, 0.8231, 0.6106], ["N", 0.6878, 0.3429, 0.6168], ["N", 0.315, 0.4765, 0.6678], ["Sn", 0.2995, 0.9636, 0.7311], ["O", 0.0256, 0.4562, 0.8874], ["Sn", 0.8998, 0.1919, 0.7781], ["O", 0.3333, 0.6531, 0.9087], ["Sn", 0.6457, 0.4744, 0.9369], ["O", 0.4917, 0.7673, 0.7675], ["O", 0.5798, 0.5894, 0.9136], ["N", 0.7916, 0.5028, 0.8476], ["Sn", 0.322, 0.2315, 0.884], ["O", 0.0098, 0.0084, 0.9626], ["O", 0.0129, 0.4846, 0.6149], ["Hf", 1.0, 0.1582, 0.6343], ["O", 0.9873, 0.0034, 0.6089], ["Hf", 0.0938, 0.8702, 0.8834], ["O", 0.8651, 0.8349, 0.7029], ["O", 0.8694, 0.3367, 0.7592], ["Hf", 0.6519, 0.2328, 0.7581], ["N", 0.9541, 0.6275, 0.7256], ["O", 0.2775, 0.8435, 0.7877], ["O", 0.1433, 0.8791, 0.7054], ["Sn", 0.4461, 0.5342, 0.8391], ["O", 0.3224, 0.1624, 0.962], ["N", 0.6042, 0.5522, 0.8128], ["Sn", 0.7082, 0.7413, 0.8856], ["O", 0.5724, 0.711, 0.8579], ["N", 0.8895, 0.7997, 0.8623], ["Hf", 0.0548, 0.983, 0.6877], ["Sn", 0.5378, 0.4252, 0.7773], ["O", 0.0627, 0.5431, 0.7916], ["O", 0.404, 0.8576, 0.7159], ["Sn", 0.6022, 0.3489, 0.8334], ["Sn", 0.9363, 0.3237, 0.9387], ["O", 0.4175, 0.9775, 0.9129], ["Sn", 0.9632, 0.0082, 0.8463], ["O", 0.4183, 0.2902, 0.7353], ["N", 0.7766, 0.2435, 0.9099], ["N", 0.7866, 0.79, 0.7557], ["Sn", 0.5072, 0.8495, 0.6273], ["O", 0.9688, 0.8181, 0.9174], ["O", 0.1164, 0.1515, 0.7122], ["N", 0.1798, 0.3379, 0.616], ["O", 0.2041, 0.4064, 0.7286], ["N", 0.1528, 0.7535, 0.8545], ["Sn", 0.524, 0.3056, 0.7008], ["Sn", 0.3413, 0.3364, 0.6386], ["Sn", 0.3803, 0.6779, 0.6927], ["O", 0.8107, 0.6405, 0.6105], ["N", 0.5329, 0.8476, 0.668], ["O", 0.2277, 0.0736, 0.9126], ["O", 0.1685, 0.8064, 0.9607], ["N", 0.0017, 0.317, 0.661], ["Sn", 0.9802, 0.919, 0.7734], ["Hf", 0.324, 0.8074, 0.936], ["O", 0.8391, 0.1656, 0.9637], ["Sn", 0.8152, 0.6805, 0.8252], ["N", 0.0097, 0.5066, 0.9579]]}, "definitions": "The barrier for holes is the channel's valence edge less the insulator's, and that for electrons is the insulator's conduction edge less the channel's. By our own rule, the glass's valence edge passes over one filled level for every 20 anions, which in oxides usually puts it 0.2 to 0.7 eV under the highest, and with nitrogen can put it further. Its conduction edge passes over up to as many empty levels that are spread over fewer than ten atoms.", "notes_on_the_results": {"known_limit": "Against 12 measured cases on GaN and SiC, ten of this method's conduction edges were within about 0.8 eV, as often high as low. MgO's was about 3 eV too low, and that of an oxide of Al and Ti 1.5 eV too high. So a change in the barrier for electrons between insulators was no better than predicting none. "}, "run_times": ["r²SCAN and HSE06 on the channel's crystal (4 atoms): 11 s on 16 vCPUs (Intel Xeon).", "melt, quench and vibrations of the glass with PET-MAD, 6 runs (110 atoms): 2,010 to 2,147 s each on 4 vCPUs (AMD EPYC).", "r²SCAN relaxation of the glass in the DFT code, 6 runs (110 atoms): 217 to 1,774 s each on 16 vCPUs (AMD EPYC, Intel Xeon).", "levels of the glass in the DFT code, once with HSE06 and twice with dielectric-dependent PBE0, 6 runs (110 atoms): 431 to 950 s each on 16 vCPUs (AMD EPYC, Intel Xeon).", "melt and quench of the insulator on the channel with PET-MAD, 10 runs (299 atoms): 1,138 to 5,496 s each on 16 vCPUs (AMD EPYC, Intel Xeon).", "r²SCAN relaxation of the stack in the DFT code, 10 runs (389 atoms): 470 to 986 s each on 16 vCPUs (AMD EPYC, Intel Xeon)."]}